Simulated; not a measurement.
{"formula": "Li2ZnSnSe4", "space_group": "Pc", "property": "doping limits", "method": {"name": "r²SCAN supercells of the charged native defects, at one k-point, corrected for their size, and set against HSE06's band edges", "program": "VASP 6.6.1, with our DFT code for the band edges and the permittivity, and pydefect 0.10.1 for the correction", "known_error": "Where two crystals' limits differed by 0.75 eV or more, the one with the lower value had reached the higher measured carrier density in 26 of 26 p-type pairs, mostly against three oxides, and 36 of 47 n-type ones, and in wide gaps the limits can be too hopeful by 0.7 eV or more."}, "notes": ["The limits are from vacancies of Li, Zn, Sn and Se; the vacancy of a whole SnSe₄ ion; interstitial Li, Zn, Sn and Se; the antisites Se on Li, Se on Zn, Se on Sn, Li on Se, Zn on Se, Zn on Li, Sn on Li, Sn on Zn, Li on Zn, Li on Sn, Zn on Sn and Sn on Se. Of the sites of Se, only three were calculated. Net charges are in brackets, with any spin. With its electrons paired, each is taken at its usual charges, or, if it has none, at growing charges of both signs, up to one that is too great for it, and beyond 4 only as far as its ions' full charges lead. Unpaired electrons are tried where one of those states has a level for them. A listed state needn't be the defect's stable one anywhere in the gap, and at a high charge may include carriers that the host traps beside it. No molecular ion was calculated as an interstitial. The supercell has 48 atoms, and its images lie 9.8 Å apart. There, at one mean-value k-point, away from Γ, VASP relaxed 130 defect structures with PBEsol, and then, with r²SCAN, each defect's best at each charge that it held. A relaxation stops, often at its first step in the second functional, once it is predicted to gain under 4 meV more in the first or 8 meV in the second, and that gain is counted. One that runs out of steps may have up to 50 meV left. The size correction (after Kumagai and Oba) uses a static permittivity of 7.5 to 8.3 by axis.", "A limit is the Fermi level at which the first of these native defects costs nothing, and says nothing of whether a dopant dissolves or is shallow.", "The remaining notes are on the crystal's structure and ground state.", "The gap in r²SCAN is typically 20 to 30% too narrow, by our tests."], "structure": {"cell": {"a": 6.732, "b": 7.068, "c": 10.738, "beta": 128.78}, "sites": [["Li", "2a", 0, 0.1598, 0], ["Li", "2a", 0.2534, 0.335, 0.755], ["Zn", "2a", 0.7475, 0.3249, 0.2509], ["Sn", "2a", 0.4995, 0.1729, 0.5028], ["Se", "2a", 0.1166, 0.1822, 0.4982], ["Se", "2a", 0.382, 0.3277, 0.2515], ["Se", "2a", 0.6275, 0.1673, 0.0086], ["Se", "2a", 0.8689, 0.3455, 0.7507]], "relaxed_in": "r²SCAN", "starting_structure": "a measured one from the Crystallography Open Database"}, "values": {"host_band_gap_eV": 2.57, "p_type_limit_above_valence_band_eV": 0.57, "n_type_limit_below_conduction_band_eV": 0.72, "growth_for_these_limits": "the best for each doping"}, "ground_state": {"method": "r²SCAN", "program": "our DFT code", "energy_above_hull_meV_per_atom": 0, "magnetic_order": "none"}, "notes_on_the_results": {"notes": ["Aligned by the mean electrostatic potential, HSE06's valence-band top lies 0.31 eV below r²SCAN's, and its conduction-band bottom 0.19 eV above r²SCAN's, whose gap is 2.07 eV with the supercell's settings. These values leave out spin–orbit coupling, which narrows the ground state's gap by 0.10 eV. The chemical potentials are bounded by the crystal's competing phases, calculated in our DFT code with r²SCAN at 0 K. Any lower form of its own formula is ignored.", "p-type limit: 0.57 eV, counted from the valence-band top into the gap. With the Fermi level there, interstitial Li (+) and Zn on Li (+) cost nothing. This is in the growth that favours p-type doping most, with chemical potentials, counted from the elements at 0 K, of −2.16 eV for Li, −1.83 eV for Zn, −1.47 eV for Sn and 0.00 eV for Se, in equilibrium with elemental Se and solid Li₂SnSe₃ from the Materials Project.", "In that growth, with the Fermi level at the valence-band top, the formation energies, in the order in which the donors would pin it, are −0.57 eV for interstitial Li (+), −0.57 eV for Zn on Li (+), −1.06 eV for Sn on Zn (2+), −0.43 eV for Sn on Li (3+), 0.02 eV for Sn on Li (2+, spin 1/2), 0.10 eV for Sn on Zn (+, spin 1/2), 0.32 eV for interstitial Zn (2+), 0.33 eV for Se on Zn (2+), 0.50 eV for Se on Li (2+, spin 1/2), 0.56 eV for the Se vacancy (2+), 0.87 eV for Se on Li (3+), 0.96 eV for Li on Se (3+), 0.97 eV for interstitial Sn (3+, spin 1/2), 0.65 eV for interstitial Sn (2+), 1.47 eV for interstitial Sn (4+), 1.80 eV for Zn on Se (4+), 1.86 eV for the SnSe₄ vacancy (4+), 0.99 eV for Li on Se (2+, spin 1/2), 0.54 eV for Se on Li (+), 0.58 eV for Se on Zn (+, spin 1/2), 1.18 eV for Se on Sn (2+), 0.63 eV for Sn on Li (+), 2.28 eV for Zn on Se (3+, spin 1/2), 1.00 eV for Se on Sn (+, spin 1/2), 2.10 eV for Zn on Se (2+), 1.38 eV for Li on Se (+), 1.50 eV for the Se vacancy (+, spin 1/2), 1.78 eV for interstitial Zn (+, spin 1/2), 2.49 eV for interstitial Sn (+, spin 1/2) and 3.52 eV for Zn on Se (+, spin 1/2). Where a defect costs more at a greater charge, by these energies it never takes that charge with the Fermi level in the gap. For a lower form of Li on Se (3+) and a lower form of Zn on Se (4+) there is only a rough estimate from PBEsol, by which each would pin the Fermi level later. Interstitial Li (+) has 6 Se at 2.66 to 3.02 Å, 2 Li at 2.81 to 2.93 Å and 1 Zn at 2.84 Å.", "n-type limit: 0.72 eV, counted from the conduction-band bottom into the gap. With the Fermi level there, Li on Zn (−) costs nothing. This is in the growth that favours n-type doping most, with chemical potentials, counted from the elements at 0 K, of −2.13 eV for Li, −1.33 eV for Zn, −0.54 eV for Sn and −0.37 eV for Se, in equilibrium with solid ZnSe from the Materials Project, solid SnSe₂ from the Materials Project and solid SnSe from the Materials Project.", "In that growth, with the Fermi level at the conduction-band bottom, the formation energies, in the order in which the acceptors would pin it, are −0.72 eV for Li on Zn (−), −0.56 eV for the Li vacancy (−), −0.55 eV for the Zn vacancy (2−), −0.38 eV for Zn on Sn (2−), 0.64 eV for Li on Sn (3−), 1.31 eV for Se on Li (3−), 1.82 eV for the Sn vacancy (4−), 1.64 eV for the Se vacancy (3−, spin 1/2), 1.79 eV for the Sn vacancy (3−, spin 1/2), 1.19 eV for the Se vacancy (2−), 1.28 eV for Li on Sn (2−, spin 1/2), 1.30 eV for Se on Li (2−, spin 1/2), 1.48 eV for interstitial Se (2−), 0.81 eV for the Zn vacancy (−, spin 1/2), 2.64 eV for Li on Se (3−), 0.96 eV for Zn on Sn (−, spin 1/2), 0.97 eV for Se on Li (−), 4.01 eV for Zn on Se (4−), 2.13 eV for Sn on Se (2−), 3.44 eV for Zn on Se (3−, spin 1/2), 2.90 eV for Zn on Se (2−), 1.67 eV for interstitial Se (−, spin 1/2), 2.38 eV for Sn on Se (−, spin 1/2) and 2.49 eV for Li on Se (−). Where a defect costs more at a greater charge, by these energies it never takes that charge with the Fermi level in the gap. For a lower form of Li on Se (−), a lower form of Li on Se (3−) and a lower form of Zn on Se (4−) there is only a rough estimate from PBEsol, by which each would pin the Fermi level later. Li on Zn (−) has 4 Se at 2.50 to 2.54 Å, where Zn had 4 Se at 2.46 Å.", "HSE06 often falls short in a gap this wide. DD-RSH-CAM, a hybrid whose exact exchange follows the crystal's screening in r²SCAN, puts the band edges 3.3 eV apart, by our DFT code and without spin–orbit coupling. With its edges in place of HSE06's, the same defects would give a p-type limit of 0.92 eV and an n-type limit of 1.05 eV. In our tests on four oxides and nitrides, published n-type limits lay within about 0.2 eV of DD-RSH-CAM's, and three p-type ones between the two hybrids'.", "Se on Zn (4+) and Se on Zn (3+) are left out, since each doesn't hold that charge here, and takes electrons from the valence band or from distant atoms. The Se vacancy (−), Li on Se (2−) and Zn on Se (−) are left out, since each doesn't hold that charge here, and gives electrons to the conduction band or to distant atoms. Whether a defect holds a charge was tested only in PBEsol or r²SCAN, so a state that is left out might be held with the Fermi level between r²SCAN's band edge and HSE06's. A hole or an electron in a wide orbital that is made of a band's own states is taken to move with that band's edge from r²SCAN to HSE06. The formation energies above include that change, which is 0.19 eV for interstitial Sn (+, spin 1/2)."]}, "run_times": {"this_property": ["Our DFT code, r²SCAN single point (16 atoms, 36 k-points): 26 s on 4 vCPUs (Intel Xeon).", "Our DFT code, HSE06 single point with band energies (16 atoms, 36 k-points, bands at 3 k-points): 4.6 min on 16 vCPUs (Intel Xeon).", "Our DFT code, r²SCAN single point with band energies (16 atoms, 54 k-points, bands at 4 k-points): 28 s on 4 vCPUs (Intel Xeon).", "Our DFT code, r²SCAN DFPT Γ-point phonons, permittivity and Born charges with their ground state (16 atoms, 36 k-points, further k-points of its own for the field's response): 2.0 min on 16 vCPUs (AMD EPYC).", "pydefect, finite-size charge corrections, 184 runs: 2 to 4 s each on 4 vCPUs, summing to 7.6 min.", "Our DFT code, r²SCAN DFPT permittivity and Born charges with their ground state (16 atoms, 36 k-points, further k-points of its own for the field's response): 67 s on 16 vCPUs (AMD EPYC).", "Our DFT code, RPA@r²SCAN dielectric matrix at one q-point with its ground state (16 atoms, 2 k-points, 1,662 empty bands, 150 eV screening cutoff): 57 s on 16 vCPUs (AMD EPYC).", "Our DFT code, DD-RSH-CAM single point (16 atoms, 36 k-points): 3.2 min on 16 vCPUs (AMD EPYC).", "Our DFT code, DD-RSH-CAM's screened stand-in single point with band energies (16 atoms, 36 k-points, bands at 3 k-points): 9.3 min on 16 vCPUs (Intel Xeon).", "Its runs, timed or not, include those on the perfect crystal, and any on an element, but not those behind its hull of competing phases."]}}